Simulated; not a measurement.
{"property": "adsorption energy", "adsorbate": "AlMe2Cl", "adsorbate_name": "chlorodimethylaluminium", "adsorbate_formula": "C2H6AlCl", "surface": "bare ZrN(100)", "series": ["Adsorption of the methylaluminium chlorides on bare ZrN(100), changing the number of Cl", "Adsorption of compounds of Al on bare ZrN(100), changing the ligands", "Adsorption of AlMe2Cl on the bare (100) faces of cubic nitrides and carbides, changing the compound"], "definition": "The energy of the slab with one adsorbate, less those of the relaxed clean slab and the free adsorbate, so that a negative one means binding. It has no zero-point, thermal or spin–orbit term.", "method": "Plane-wave PAW DFT, with a dipole correction and Gaussian smearing of 0.2 eV, extrapolated to none. r²SCAN+rVV10 relaxed the slabs at a cutoff of 570 eV with a shifted 2×2 mesh, and their energies are single points with a Γ-centred 3×3 mesh. rev-vdW-DF2 and vdW-DF2 each relaxed the lowest structure and its references again, with no search of its own (so a looser form may be lower in it) and with the slab scaled to its own lattice, at 510 eV (570 for vdW-DF2). The free adsorbate is in a box, at Γ with 0.01 eV of smearing, relaxed from a conformer that the learned potential OrbMol chose. The DFT code's cutoffs are the middle of a smooth edge, and its single points have its search for lower electronic states. The slab's runs have no spin.", "slab": "The slab was cut from the bulk crystal, with 4 atomic layers. The lowest 2 are held at the bulk's places. Its cell has 52 Zr and 52 N, and one adsorbate on one side, which is 0.73 per nm².", "search": "The learned potential PET-MAD with D3 and another learned potential proposed poses from 240 starts and 48 further moves. DFT took a few steps in 10 trials, and went on to relax 4. The search was for the whole molecule, and didn't look for its reactions, whose products may lie much lower. Starts were put in contact, so a barrier may lie between the gas and a structure here.", "known_errors": "Against 5 measured energies of small molecules on RuO₂, IrO₂ and TiN, r²SCAN+rVV10 failed our check. It missed them by 0.47 eV on average (41% of their mean), mostly binding too strongly. The other methods' errors in the energies were 31% in rev-vdW-DF2, 17% in vdW-DF2 and 36% in RPBE. None of those adsorbates had Al or Cl. Against the RPA on its own structures, on Cu, Ru, Mo and TiN, r²SCAN+rVV10 bound molecules more strongly by 0.42 eV on average (44%, in 38 cases), and atoms and radicals by 0.45 eV (12%, in 17). rev-vdW-DF2 did so by 21% and 13%. In 70 random cases, two searches that were at least as thorough as this one differed by over 0.05 eV in five (by up to 1.2 eV, or about 50%), and in a sixth only one of them found a minimum with the molecule whole. So a lower structure is missed in a few per cent or more. In 25 cases, 1.3 to 2 times the area moved the energy by 0.02 eV on average (1%), and 0.19 at most. On ten metallic faces two more held layers moved CO's and O's energies by 0.06 eV on average (2%), and by 0.13 at most.", "notes": ["The energies count from a single molecule, but its vapour can be largely dimers or larger clusters, from which it would bind less strongly."], "adsorption_energy_eV": {"r²SCAN+rVV10": -2.92, "rev-vdW-DF2": -2.52, "vdW-DF2": -2.02}, "agreement": "The 3 functionals agree on the sign. They span 0.90 eV, or 31% of r²SCAN+rVV10's value.", "the_same_from_half_of_[AlMe2Cl]2_eV": {"r²SCAN+rVV10": -2.2, "rev-vdW-DF2": -1.88, "vdW-DF2": -1.49}, "log10_of_the_desorption_rate_per_s": {"about": "Only an estimate, which takes the binding energy for the barrier. Its prefactor of 1e16 per second is assumed, and could be off by two or three powers of ten. Each 0.1 eV of error in the energy is about another, and r²SCAN+rVV10 mostly binds too strongly, so the true rate is probably higher, and may lie outside the range. A reaction may come first.", "150 °C": {"r²SCAN+rVV10": -19, "range_over_the_functionals": [-19, -8]}, "300 °C": {"r²SCAN+rVV10": -10, "range_over_the_functionals": [-10, -2]}}, "in_r²SCAN+rVV10": {"geometry": {"about": "A bond here is a distance within 0.4 Å of the sum of two covalent radii, or 0.3 Å with H.", "binding": "Its Al is bonded to 1 N of the surface; its Cl is bonded to 1 Zr of the surface; 1 of its C is bonded to 1 Zr of the surface.", "bonds_to_the_surface": {"adsorbate Al (which had bonds to 2 C and 1 Cl) to surface N (which had bonds to 5 Zr)": {"ang": [1.9], "bond_index_ICOBI": [0.64]}, "adsorbate Cl (which had bonds to 1 Al) to surface Zr (which had 5 N among its neighbours)": {"ang": [2.79], "bond_index_ICOBI": [0.27]}, "adsorbate C (which had bonds to 1 Al and 3 H) to surface Zr (which had 5 N among its neighbours)": {"ang": [2.69], "bond_index_ICOBI": [0.16]}}, "height_of_its_lowest_Al_over_the_outermost_N_and_Zr_ang": 2.06, "its_most_changed_bonds_free_and_adsorbed_ang": {"Al–Cl": [[2.112, 2.24]], "Al–C": [[1.937, 2.012], [1.937, 1.979]], "C–H": [[1.091, 1.104], [1.094, 1.1], [1.093, 1.098], [1.091, 1.094]]}, "angles_free_and_adsorbed_deg": {"at its bonded Al": [[116.4, 116.5, 127.1], [103.5, 108.1, 114.8]]}, "largest_move_in_the_slab_but_for_H_ang": {"N": 0.13}, "shortest_distance_to_its_periodic_images_ang": 6.6}, "parts_of_the_energy_eV": {"straining_the_slab": 0.24, "straining_the_adsorbate": 0.94, "joining_the_two_in_those_shapes": -4.1}, "rVV10's_term_within_the_whole_eV": -0.47, "bader_charges_e": {"net_on_the_adsorbate's_atoms": -0.05, "at_its_closest_bonds_before_and_after": {"adsorbate Al (which had bonds to 2 C and 1 Cl)": [2.36, 2.42], "surface N (which had bonds to 5 Zr)": [-1.93, -2.17], "adsorbate Cl (which had bonds to 1 Al)": [-0.85, -0.86], "adsorbate C (which had bonds to 1 Al and 3 H)": [-0.77, -0.78]}}, "dipole_of_the_free_adsorbate_debye": 2.09, "work_function_clean_and_covered_eV": [2.29, 2.61], "d_band_centre_of_the_clean_site_from_the_fermi_level_eV": {"Zr": 1.4}, "other_relaxed_structures": [{"binding": "Its Cl is bonded to 1 Zr of the surface; its Al is bonded to 1 N of the surface.", "closest_bonds": ["adsorbate Cl (which had bonds to 1 Al) to surface Zr (which had 5 N among its neighbours), 2.70 Å", "adsorbate Al (which had bonds to 2 C and 1 Cl) to surface N (which had bonds to 5 Zr), 1.90 Å"], "energy_from_the_same_zero_eV": -2.9}], "structure": {"about": "In Å, from the slab's nearest atom, with z along the outward normal.", "cell_ang": [[11.67, 0.0, 0.0], [0.0, 11.67, 0.0], [0.0, 0.0, 28.0]], "adsorbate": ["Al -0.29 -0.12 1.87", "C -2.15 -0.61 2.45", "H -3.13 -0.31 2.04", "H -2.14 -0.10 3.42", "H -2.21 -1.68 2.66", "C 0.97 -1.39 2.71", "H 0.96 -2.43 2.33", "H 0.69 -1.49 3.77", "H 2.02 -1.09 2.69", "Cl -0.07 2.00 2.55"], "nearest_atoms_of_the_slab": ["N 0.00 0.00 0.00", "Zr -2.32 -0.46 -0.23", "Zr 0.48 -2.31 -0.25", "N -4.50 -0.90 -0.14", "Zr -0.44 2.32 -0.20", "N 2.71 -1.80 -0.15", "N -1.79 -2.71 -0.15", "N -2.70 1.81 -0.15", "N 0.91 -4.50 -0.12", "Zr 2.31 0.46 -0.27", "Zr -4.95 1.36 -0.27", "N 1.82 2.71 -0.17", "N -0.89 4.50 -0.13", "Zr -4.03 -3.15 -0.27", "Zr 3.16 -4.04 -0.27"]}}, "as_the_other_functionals_relaxed_it": {"rev-vdW-DF2": {"lattice_longer_by_percent": 0.0, "bond_from_its_Al_to_N_ang": 1.92}, "vdW-DF2": {"lattice_longer_by_percent": 2.4, "binding": "Its Cl is bonded to 1 Zr of the surface; its Al is bonded to 1 N of the surface.", "bond_from_its_Cl_to_Zr_ang": 2.75}}, "orbital_levels_from_the_vacuum_eV": {"about": "An empty level within 1.2 eV of the vacuum is left out.", "r²SCAN+rVV10": {"free_adsorbate": {"highest_filled": -6.88}}}, "runs_below": "They are those on the slab with its adsorbate, and any that ran out of memory. The references' had like inputs, and are left out with their warnings. The first steps were stopped after six on purpose, which the DFT code can call a failure.", "run_times": ["relaxations with a learned potential, and not DFT (114 atoms): 29 s on one shared H100.", "search for poses with the learned potential PET-MAD-S 1.6.0 and D3 (114 atoms): 765 s on 16 vCPUs (Intel Xeon).", "r²SCAN+rVV10 first steps from several poses in the DFT code, 3 runs (114 atoms): 879 to 1,389 s each on 8 vCPUs (AMD EPYC).", "r²SCAN+rVV10 relaxation, 3 runs (114 atoms): 181 to 816 s each on 8 vCPUs (AMD EPYC, Intel Xeon).", "r²SCAN+rVV10 single point, 3 runs (114 atoms): 274 to 1,183 s each on 16 vCPUs (AMD EPYC, Intel Xeon).", "rev-vdW-DF2 relaxation (114 atoms): 347 s on 8 vCPUs (AMD EPYC).", "rev-vdW-DF2 single point (114 atoms): 117 s on 16 vCPUs (AMD EPYC).", "vdW-DF2 relaxation (114 atoms): 1,358 s on 8 vCPUs (AMD EPYC).", "vdW-DF2 single point (114 atoms): 127 s on 16 vCPUs (AMD EPYC).", "run in the DFT code that needed more memory: 62 s on 8 vCPUs (AMD EPYC)."]}